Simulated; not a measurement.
{"formula": "CePdGa3", "space_group": "Cmcm", "property": "surface energy and work function", "of": {"face": "(1 0 1)", "termination": "Ga, with CePdGa at 0.15 Å beneath it as cut"}, "method": {"name": "r²SCAN on a slab", "program": "dft", "known_error": "In our r²SCAN tests on four faces of Fe and Ni, work functions were 0.25 to 1.0 eV too low, and Fe's mean surface energy matched measurement; other magnets' are untested."}, "notes": ["The slab was started in the crystal's magnetic order, and no other was tried at the face.", "Its f electrons can settle in other orbitals than the crystal's, which isn't checked directly. In our tests that moved a metal's surface energy by about 0.1 J/m², and made an oxide's far too high.", "The surface stress is rough: in our test on one face of a metal, it went from 0.8 to 1.9 N/m with the mesh and the thickness.", "The moments are sizes, for each element's outermost atoms, however deep those lie. Each is within a sphere whose radius is about 0.4 of its atom's shortest bond, so a change in that bond at the face changes the value by that alone.", "The cut breaks 17.9 Ce–Ga (3.12 to 3.42 Å), 11.2 Ga–Ga (2.62 to 2.94 Å), 9.0 Ce–Pd (3.26 to 3.67 Å) and 4.5 Pd–Ga (2.53 to 2.54 Å) bonds per nm², for the two new faces together.", "The slab is bare and stoichiometric. A learned potential (PET-OMat) chose its cut and starting positions, from which r²SCAN relaxed it. A reconstruction may have been missed, and no other thickness was tried.", "The remaining notes are on the crystal's structure and ground state.", "r²SCAN leaves the 4f electron of trivalent Ce at the Fermi level, which can make an insulator a metal. A partly filled 4f shell has several states in r²SCAN, and a calculation can end in one that is up to 0.1 eV per atom above the lowest.", "r²SCAN can give a metal moments that are too large, or that the real one lacks, and can choose the wrong order."], "caution": "Some of these results are doubtful; see the notes after them.", "values": {"surface_energy_J_per_m2": 1.24, "work_function_eV": 4.1, "tensile_surface_stress_averaged_over_directions_N_per_m": 1.7, "outer_atoms_move_out_from_slab_middle_A": {"Ga": 0.09}, "moment_within_spheres_of_topmost_atoms_μB": {"Ce": 1.08}, "their_moment_within_spheres_in_the_crystal_μB": {"Ce": 0.99}}, "structure": {"cell": {"a": 6.401, "b": 10.289, "c": 5.871}, "sites": [["Ce", "4c", 0, 0.2316, 0.25], ["Pd", "4c", 0, 0.9055, 0.25], ["Ga", "4c", 0, 0.6634, 0.25], ["Ga", "8e", 0.2854, 0, 0]], "relaxed_in": "r²SCAN", "starting_structure": "a calculated one from the Materials Project", "slab": {"atoms": 100, "thickness_A": 10.8, "surface_cell": {"a": 10.29, "b": 17.37, "gamma": 89.9}}}, "ground_state": {"method": "r²SCAN", "program": "dft", "energy_above_hull_meV_per_atom": 0, "magnetic_order": "antiferromagnetic"}, "notes_on_the_results": {"notes": ["Those differ slightly, which adds to the error of any difference between the runs, and can by itself fail a check.", "The remaining notes are on the crystal's structure and ground state.", "Learned potentials relaxed some other structures of this formula and put them higher, and DFT didn't calculate them, so one may still be lower."]}, "run_times": {"this_property": ["The learned potential PET-OMat, first guess at the structure, which DFT may not use (20 atoms): 4 s on 4 vCPUs (AMD EPYC).", "The learned potential PET-OMat, screening and relaxations of candidate slabs, 5 runs: from 12 s (at most 96 atoms) to 3.5 min (at most 96 atoms, 10 faces) on 16 vCPUs, summing to 8.1 min.", "r²SCAN relaxation in a fixed cell (40 atoms, 25 k-points, spin-polarised, cell with vacuum, 5 steps): 4.6 min on 16 vCPUs (Intel Xeon).", "r²SCAN relaxation in a fixed cell (100 atoms, 12 k-points, spin-polarised, cell with vacuum, 6 steps): 35 min on 32 vCPUs (Intel Xeon).", "r²SCAN single point, 5 runs (spin-polarised): from 4.6 min (20 atoms, 648 k-points) to 93 min (100 atoms, 24 k-points, cell with vacuum) on 16 vCPUs (Intel Xeon), summing to 2.0 h.", "r²SCAN relaxation in a fixed cell, with its SCF unconverged, 2 runs (40 atoms, 24 k-points, spin-polarised, cell with vacuum): 44 to 60 min each on 16 vCPUs (Intel Xeon).", "r²SCAN relaxation in a fixed cell (40 atoms, 24 k-points, spin-polarised, cell with vacuum, 5 steps): 3.4 h on 32 vCPUs (Intel Xeon).", "r²SCAN single point, with its SCF unconverged (40 atoms, 54 k-points, spin-polarised, cell with vacuum): 91 min on 16 vCPUs (Intel Xeon).", "r²SCAN single point (40 atoms, 54 k-points, spin-polarised, cell with vacuum): 4.3 h on 32 vCPUs (Intel Xeon).", "r²SCAN relaxation in a fixed cell, unfinished (40 atoms, 24 k-points, spin-polarised, cell with vacuum): 5.0 h on 32 vCPUs (Intel Xeon).", "Together these used 512 vCPU-hours.", "These runs were for 4 cuts of its faces together."]}}